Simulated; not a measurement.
{"formula": "Ti2VPd", "space_group": "P4/mmm", "property": "surface energy and work function", "of": {"face": "(0 0 1)", "terminations": ["Ti, with V at 1.51 Å beneath it as cut", "Pd, with Ti at 1.63 Å beneath it as cut"]}, "method": {"name": "r²SCAN on a slab", "program": "dft", "known_error": "In our r²SCAN tests on four faces of Fe and Ni, work functions were 0.25 to 1.0 eV too low, and Fe's mean surface energy matched measurement; other magnets' are untested."}, "notes": ["The slab was started in the crystal's magnetic order, and no other was tried at the face.", "The surface stress is rough: in our test on one face of a metal, it went from 0.8 to 1.9 N/m with the mesh and the thickness.", "The moments are sizes, for each element's outermost atoms, however deep those lie. Each is within a sphere whose radius is about 0.4 of its atom's shortest bond, so a change in that bond at the face changes the value by that alone.", "The cut breaks 40.8 Ti–Pd (2.74 to 2.76 Å), 10.2 Ti–Ti (3.26 Å) and 10.2 V–Pd (3.14 Å) bonds per nm², for the two new faces together.", "The slab's two sides differ, so its energy and stress are their means, and any pair of numbers is in the order of the terminations.", "The slab is bare and stoichiometric. A learned potential (PET-OMat) chose its cut and starting positions, from which r²SCAN relaxed it, with its middle held. A reconstruction may have been missed, and no other thickness was tried.", "The remaining notes are on the crystal's structure and ground state.", "A non-collinear magnetic order, of which none was calculated, may be lower.", "r²SCAN can give a metal moments that are too large, or that the real one lacks, and can choose the wrong order."], "caution": "The crystal's structure or ground state is in some doubt; see the notes after the results.", "structure": {"cell": {"a": 3.129, "c": 6.278}, "sites": [["Ti", "2g", 0, 0, 0.2406], ["V", "1c", 0.5, 0.5, 0], ["Pd", "1d", 0.5, 0.5, 0.5]], "relaxed_in": "r²SCAN", "starting_structure": "a calculated one from the Open Quantum Materials Database", "slab": {"atoms": 32, "thickness_A": 12.6, "surface_cell": {"a": 4.42, "b": 8.87, "gamma": 90.0}}}, "values": {"mean_surface_energy_J_per_m2": 1.85, "work_function_eV": [3.37, 4.38], "mean_tensile_surface_stress_averaged_over_directions_N_per_m": 1.6, "outer_atoms_move_out_from_slab_middle_A": [{"Ti": -0.06}, {"Pd": -0.18}], "moment_within_spheres_of_topmost_atoms_μB": [{"V": 1.17}, {"V": 1.39}], "their_moment_within_spheres_in_the_crystal_μB": [{"V": 1.28}, {"V": 1.28}]}, "ground_state": {"method": "r²SCAN", "program": "dft", "energy_above_hull_meV_per_atom": 0, "magnetic_order": "antiferromagnetic"}, "notes_on_the_results": {"notes": ["The remaining notes are on the crystal's structure and ground state.", "In its magnetic order, a distortion strains the crystal by up to 0.2% and shifts atoms by up to 0.04 Å, which is averaged out in the structure that is given."]}, "run_times": {"this_property": ["The learned potential PET-OMat, first guess at the structure, which DFT may not use (16 atoms): 6 s on 4 vCPUs (AMD EPYC).", "The learned potential PET-OMat, screening and relaxations of candidate slabs, 3 runs (at most 96 atoms): from 25 s (1 face) to 1.8 min (9 faces) on 16 vCPUs, summing to 2.9 min.", "r²SCAN relaxation in a fixed cell, 4 runs (spin-polarised, cell with vacuum): from 2.0 min (32 atoms, 45 k-points, 5 steps) to 18 min (64 atoms, 20 k-points, 8 steps) on 16 vCPUs, summing to 43 min.", "r²SCAN single point, 7 runs (spin-polarised): from 58 s (16 atoms, 945 k-points) to 20 min (64 atoms, 40 k-points, cell with vacuum) on 16 vCPUs, summing to 53 min.", "Together these used 26 vCPU-hours.", "These runs were for 4 cuts of its faces together."]}}